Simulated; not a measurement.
{"material": "amorphous SiO₂/largely crystalline HfO₂ with an oxide layer of 75% Ta and 25% Lu", "family": "dipole layers between amorphous silica and largely crystalline hafnia", "design": {"dopant": "Lu", "codopant": "Ta", "share": 75}, "added_cations_1e14_per_cm2": {"Lu": 1.81, "Ta": 5.44}, "method": "Learned potentials made this structure. NEP89 quenched the two films, and PET-MAD relaxed them, and then, with every mass set to 25 u, melted the middle of the stack at 5000 K, held it at 3200 K for 4.5 ps, cooled it to 1400 K in 9 ps and then to 100 K, and relaxed it. r²SCAN at 500 eV (PAW, Γ point, dipole correction) then relaxed it for up to 12 steps, towards 0.12 eV/Å. Atoms tagged 0 stayed where the potentials put them, and those tagged 2 moved as one body. The undoped stacks' and crystalline oxides' values were calculated beforehand in the DFT code, with the same PAW files. A threshold shift is the vacuum step of a blank, which is the same stack with a layer of HfO₂, less this stack's.", "check_against_measurements": "This method missed its check: for six elements, differences between mean shifts were 0.32 V off, where 0.25 was allowed and predicting no change gives 0.44. That supports a large change's direction, and not its size. The other quantities are unchecked. No measured shift was compared for Lu.", "limits": "There is no silicon channel, gate metal or fixed charge, and the layer was put at the interface by hand. The potentials have no explicit long-range electrostatics. PET-MAD's energies favour large dipoles more than r²SCAN's do, so it probably exaggerates differences between layers. The slab's free faces can set its gap. The melt's height is fixed by an assumed volume for each oxide, which the added thickness mostly repeats.", "note": "This is one small glass. Its step scatters from glass to glass by 0.6 to 1.2 V, depending on the layer, so only the mean of many is a prediction. A state's shares are as the DFT code divides it among the atoms, and another division would give other shares.", "zero_of_the_shifts": "The blank only adds HfO₂ to HfO₂, which should shift nothing, yet its vacuum step lies 0.26 ± 0.05 V from that of the stack with no layer, for an unknown cause. So the zero of these shifts is unsure by about that much, and those from the blank were mostly more negative than the measured ones.", "threshold_shift_of_all_cells_V": {"mean": 0.035, "standard_error": 0.078, "cells": 127, "mean_from_the_stack_with_no_layer": 0.296}, "r2SCAN": {"vacuum_step_hafnia_less_silica_eV": -0.904, "slab_gap_eV": 3.867, "highest_filled_state_shares": {"O": 0.95, "Si": 0.0, "Hf": 0.05, "Ta": 0.0, "Lu": 0.0}, "lowest_empty_state_shares": {"O": 0.33, "Si": 0.03, "Hf": 0.01, "Ta": 0.63, "Lu": 0.01}, "threshold_shift_V": -0.773, "largest_force_left_eV_per_angstrom": 0.076, "dopants": {"Lu": {"effective_coordination_number": 5.04, "oxygen_bond_angstrom": 2.217, "share_of_its_oxygens_on_Si": 0.18, "share_of_its_oxygens_on_Hf": 0.45}, "Ta": {"effective_coordination_number": 4.68, "oxygen_bond_angstrom": 1.912, "share_of_its_oxygens_on_Si": 0.44, "share_of_its_oxygens_on_Hf": 0.32}}, "Si_O_Si_bridges": 42, "oxygens_on_one_Si": 12, "O_O_bonds": 0}, "structure_from_the_learned_potentials": {"cell_angstrom": [10.5, 10.5, 30.0], "elements": "O O O O Si O O Si Si Si O O Si O O O O Si Si O O O O O Si Si O Si O O O O O Si Si Si O Si Si Si Si O O O O O O Si O O O O O O O O O O Si Si Si O O Si O O Si O O O Si O O O Hf O O Hf O O O Hf O O Hf O Hf Hf O O O O Hf Hf Hf O O O Hf Hf O O O O O O O Hf Hf Hf Hf O O Hf Hf O O O O Hf O O Hf Hf O Hf O Hf O O O Hf O O O O O O Hf O O O O O O O O Ta Ta O Ta O O O O O O O Ta O Ta O O Lu O Ta O Lu O O", "tags": "01001011111001110110111010011010100000000111001001101010000100000110111021211212122221222112111221122222221111111222111112112112121212122222121111111111111111111111111111", "positions_angstrom": [[6.782, 2.084, 7.631], [6.121, 0.395, 17.028], [2.41, 1.189, 8.428], [6.141, 0.869, 5.391], [0.316, 7.408, 11.811], [6.708, 7.78, 6.659], [4.39, 7.872, 12.402], [10.438, 1.745, 11.31], [9.54, 6.381, 9.297], [5.342, 8.903, 13.212], [3.162, 5.505, 12.204], [4.824, 8.987, 5.512], [7.979, 6.825, 7.077], [5.433, 4.404, 12.67], [4.903, 5.874, 10.24], [10.416, 7.414, 10.233], [10.348, 5.186, 8.313], [2.413, 0.427, 9.872], [6.876, 7.373, 15.185], [9.706, 1.882, 8.033], [1.392, 1.2, 10.882], [4.616, 9.525, 14.508], [7.97, 6.218, 15.032], [5.014, 4.557, 7.828], [5.218, 0.66, 11.24], [10.426, 5.354, 6.697], [1.465, 5.712, 6.246], [9.592, 4.731, 11.776], [2.057, 9.388, 9.497], [2.702, 5.34, 8.523], [8.855, 5.405, 10.455], [10.083, 3.88, 6.141], [10.336, 3.36, 11.288], [9.359, 0.531, 8.868], [7.016, 2.098, 6.018], [4.957, 0.007, 6.119], [5.346, 5.989, 5.569], [6.513, 0.741, 8.488], [1.21, 9.049, 8.151], [5.143, 7.518, 6.179], [9.977, 2.309, 6.487], [6.587, 7.982, 13.725], [9.975, 1.22, 12.775], [8.744, 4.396, 13.115], [9.336, 6.486, 6.202], [7.905, 10.429, 8.506], [3.798, 0.277, 10.629], [2.366, 6.455, 7.396], [0.948, 1.643, 6.152], [5.874, 9.95, 12.095], [6.15, 1.106, 10.008], [7.331, 5.355, 7.267], [10.014, 8.513, 12.715], [8.602, 1.874, 5.678], [3.94, 3.736, 10.322], [1.222, 7.476, 7.941], [6.362, 3.542, 5.618], [3.753, 7.246, 7.042], [2.174, 0.802, 6.832], [3.095, 7.013, 12.766], [5.979, 4.816, 6.548], [10.334, 9.829, 8.426], [5.356, 10.391, 7.717], [4.13, 4.898, 9.144], [1.809, 9.721, 6.804], [8.684, 0.059, 14.679], [4.438, 4.841, 11.469], [3.577, 0.885, 6.012], [9.356, 0.988, 10.392], [3.044, 6.852, 14.389], [8.861, 1.505, 13.896], [8.545, 7.534, 8.397], [7.672, 5.6, 22.782], [5.529, 6.889, 15.993], [2.42, 6.719, 23.079], [2.484, 6.959, 20.947], [5.889, 4.281, 20.88], [9.422, 1.468, 23.08], [9.811, 7.126, 17.59], [7.67, 8.126, 22.59], [7.365, 4.359, 18.796], [4.17, 4.136, 24.179], [4.162, 2.879, 22.596], [5.921, 8.092, 24.542], [2.42, 1.471, 23.08], [7.59, 1.556, 19.295], [5.922, 6.718, 23.074], [4.17, 9.385, 24.177], [2.423, 5.285, 24.609], [9.433, 9.55, 20.677], [9.251, 4.539, 16.791], [0.667, 8.126, 22.593], [7.791, 8.234, 20.428], [2.453, 0.554, 19.168], [4.129, 3.14, 20.508], [5.924, 5.284, 24.603], [0.669, 2.877, 22.598], [7.98, 9.6, 18.576], [5.79, 0.546, 19.267], [5.922, 1.468, 23.079], [9.421, 2.841, 24.551], [2.418, 8.093, 24.548], [5.921, 0.032, 24.606], [2.422, 0.034, 24.607], [4.17, 0.354, 22.787], [7.67, 2.876, 22.595], [4.307, 7.05, 18.896], [9.166, 5.436, 18.656], [7.585, 3.152, 20.506], [0.629, 3.276, 20.44], [4.165, 8.395, 20.402], [2.402, 4.27, 20.721], [4.994, 1.86, 12.275], [0.67, 9.381, 24.178], [7.671, 9.381, 24.176], [9.422, 0.031, 24.607], [10.048, 9.699, 16.467], [4.121, 9.822, 18.83], [6.036, 9.459, 20.482], [9.438, 0.612, 19.365], [9.526, 7.02, 20.804], [7.672, 0.351, 22.789], [2.524, 5.7, 19.208], [5.88, 5.679, 19.397], [9.42, 8.089, 24.545], [0.708, 8.373, 20.506], [9.298, 4.255, 20.433], [7.672, 4.134, 24.175], [5.775, 1.727, 20.968], [9.42, 5.284, 24.605], [1.465, 7.461, 18.818], [0.672, 4.133, 24.182], [2.388, 1.756, 20.863], [5.92, 2.844, 24.547], [2.399, 9.545, 20.646], [0.672, 0.35, 22.788], [0.673, 5.598, 22.789], [2.42, 2.843, 24.552], [9.423, 6.717, 23.076], [4.162, 8.128, 22.593], [9.494, 1.808, 20.978], [4.17, 5.602, 22.788], [4.22, 4.524, 18.969], [0.684, 4.799, 18.938], [9.529, 2.568, 14.951], [2.714, 5.811, 17.03], [7.385, 1.869, 13.399], [0.675, 8.257, 17.226], [5.736, 2.803, 13.729], [5.923, 6.998, 20.967], [8.496, 4.401, 15.093], [1.107, 0.11, 14.598], [4.573, 2.116, 14.951], [7.571, 6.856, 18.975], [0.605, 9.753, 18.721], [8.99, 1.21, 17.301], [7.558, 8.538, 16.054], [6.813, 3.712, 15.198], [7.882, 10.228, 16.811], [2.724, 8.629, 16.674], [10.352, 9.331, 14.435], [1.85, 7.794, 12.123], [0.13, 5.874, 12.302], [4.107, 0.346, 16.05], [0.593, 7.834, 15.26], [3.613, 7.088, 16.136], [4.182, 1.794, 18.97], [0.424, 1.364, 16.435], [2.348, 0.909, 17.1], [0.594, 1.863, 18.896]]}, "structure_after_r2SCAN": {"cell_angstrom": [10.5, 10.5, 30.0], "elements": "O O O O Si O O Si Si Si O O Si O O O O Si Si O O O O O Si Si O Si O O O O O Si Si Si O Si Si Si Si O O O O O O Si O O O O O O O O O O Si Si Si O O Si O O Si O O O Si O O O Hf O O Hf O O O Hf O O Hf O Hf Hf O O O O Hf Hf Hf O O O Hf Hf O O O O O O O Hf Hf Hf Hf O O Hf Hf O O O O Hf O O Hf Hf O Hf O Hf O O O Hf O O O O O O Hf O O O O O O O O Ta Ta O Ta O O O O O O O Ta O Ta O O Lu O Ta O Lu O O", "tags": "01001011111001110110111010011010100000000111001001101010000100000110111021211212122221222112111221122222221111111222111112112112121212122222121111111111111111111111111111", "positions_angstrom": [[6.782, 2.084, 7.631], [6.357, 0.567, 16.919], [2.41, 1.189, 8.428], [6.141, 0.869, 5.391], [0.289, 7.467, 11.808], [6.708, 7.78, 6.659], [4.38, 7.948, 12.302], [10.456, 1.817, 11.246], [9.552, 6.4, 9.284], [5.388, 8.881, 13.168], [3.088, 5.595, 12.099], [4.824, 8.987, 5.512], [7.979, 6.825, 7.077], [5.327, 4.478, 12.714], [4.914, 5.872, 10.226], [10.446, 7.422, 10.212], [10.348, 5.186, 8.313], [2.426, 0.432, 9.871], [7.024, 7.446, 15.079], [9.706, 1.882, 8.033], [1.398, 1.232, 10.844], [4.729, 9.385, 14.561], [8.163, 6.331, 14.927], [5.014, 4.557, 7.828], [5.22, 0.707, 11.252], [10.426, 5.354, 6.697], [1.465, 5.712, 6.246], [9.587, 4.779, 11.722], [2.07, 9.392, 9.49], [2.702, 5.34, 8.523], [8.834, 5.442, 10.417], [10.083, 3.88, 6.141], [10.374, 3.431, 11.222], [9.359, 0.531, 8.868], [7.016, 2.098, 6.018], [4.957, 0.007, 6.119], [5.346, 5.989, 5.569], [6.513, 0.741, 8.488], [1.21, 9.049, 8.151], [5.143, 7.518, 6.179], [9.977, 2.309, 6.487], [6.648, 7.943, 13.591], [9.998, 1.293, 12.705], [8.694, 4.409, 13.011], [9.336, 6.486, 6.202], [7.905, 10.429, 8.506], [3.795, 0.3, 10.66], [2.366, 6.455, 7.396], [0.948, 1.643, 6.152], [5.88, 10.015, 12.125], [6.139, 1.12, 9.998], [7.331, 5.355, 7.267], [9.977, 8.617, 12.629], [8.602, 1.874, 5.678], [3.904, 3.752, 10.325], [1.222, 7.476, 7.941], [6.362, 3.542, 5.618], [3.753, 7.246, 7.042], [2.174, 0.802, 6.832], [3.103, 7.08, 12.725], [5.979, 4.816, 6.548], [10.334, 9.829, 8.426], [5.356, 10.391, 7.717], [4.13, 4.898, 9.144], [1.809, 9.721, 6.804], [8.773, 0.16, 14.592], [4.387, 4.874, 11.462], [3.577, 0.885, 6.012], [9.354, 1.037, 10.372], [3.204, 6.875, 14.335], [8.885, 1.601, 13.813], [8.545, 7.534, 8.397], [7.9, 5.921, 22.609], [5.735, 6.894, 15.933], [2.648, 7.04, 22.906], [2.748, 7.249, 20.77], [6.107, 4.572, 20.706], [9.65, 1.788, 22.907], [10.045, 7.268, 17.379], [7.898, 8.447, 22.417], [7.539, 4.57, 18.601], [4.398, 4.456, 24.006], [4.39, 3.2, 22.423], [6.149, 8.412, 24.369], [2.648, 1.791, 22.907], [7.802, 1.78, 19.131], [6.15, 7.038, 22.901], [4.398, 9.705, 24.004], [2.651, 5.606, 24.436], [9.646, 9.836, 20.55], [9.428, 4.625, 16.646], [0.895, 8.446, 22.42], [8.016, 8.491, 20.257], [2.636, 0.831, 19.015], [4.336, 3.426, 20.344], [6.152, 5.604, 24.43], [0.896, 3.197, 22.425], [8.234, 9.757, 18.452], [5.99, 0.828, 19.096], [6.15, 1.789, 22.906], [9.649, 3.161, 24.378], [2.646, 8.413, 24.375], [6.148, 0.353, 24.432], [2.65, 0.355, 24.434], [4.398, 0.674, 22.614], [7.898, 3.197, 22.422], [4.516, 7.325, 18.64], [9.364, 5.62, 18.446], [7.786, 3.408, 20.324], [0.834, 3.536, 20.275], [4.378, 8.656, 20.186], [2.606, 4.55, 20.574], [5.023, 1.943, 12.247], [0.898, 9.702, 24.004], [7.899, 9.701, 24.003], [9.65, 0.351, 24.434], [10.199, 9.825, 16.301], [4.324, 10.09, 18.554], [6.228, 9.734, 20.276], [9.647, 0.855, 19.205], [9.761, 7.316, 20.656], [7.899, 0.672, 22.616], [2.712, 5.949, 19.062], [6.096, 5.934, 19.204], [9.648, 8.41, 24.372], [0.906, 8.653, 20.343], [9.489, 4.521, 20.246], [7.9, 4.455, 24.002], [5.994, 2.026, 20.787], [9.648, 5.604, 24.432], [1.65, 7.701, 18.684], [0.899, 4.453, 24.009], [2.585, 2.05, 20.702], [6.148, 3.164, 24.374], [2.631, 9.826, 20.441], [0.899, 0.67, 22.614], [0.901, 5.919, 22.616], [2.648, 3.164, 24.379], [9.651, 7.038, 22.902], [4.39, 8.449, 22.42], [9.713, 2.093, 20.8], [4.398, 5.923, 22.615], [4.419, 4.791, 18.813], [0.891, 5.034, 18.778], [9.581, 2.679, 14.822], [2.853, 5.988, 16.902], [7.394, 1.938, 13.366], [0.882, 8.45, 17.065], [5.747, 2.865, 13.733], [6.115, 7.286, 20.762], [8.556, 4.485, 14.996], [1.227, 0.314, 14.429], [4.664, 2.076, 14.948], [7.827, 7.063, 18.837], [0.776, 9.973, 18.545], [9.203, 1.348, 17.145], [7.655, 8.67, 15.912], [6.853, 3.841, 15.15], [8.087, 10.345, 16.68], [2.906, 8.788, 16.543], [10.495, 9.503, 14.288], [1.814, 7.866, 12.178], [0.085, 5.933, 12.302], [4.268, 0.273, 16.123], [0.825, 8.044, 15.093], [3.829, 7.23, 16.05], [4.364, 2.052, 18.816], [0.608, 1.567, 16.246], [2.498, 1.069, 16.952], [0.806, 2.099, 18.731]]}, "run_times": ["melt and quench of 2 cells with the learned potential PET-MAD, 64 runs (170 atoms): 3,289 to 6,056 s each on 4 vCPUs (AMD EPYC, Intel Xeon).", "r²SCAN relaxation, 127 runs (170 atoms): 133 to 1,243 s each on 16 vCPUs (AMD EPYC, Intel Xeon).", "HSE06 single point, 4 runs (170 atoms): 658 to 1,104 s each on 16 vCPUs (AMD EPYC, Intel Xeon)."]}